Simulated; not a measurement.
{"formula": "NbPd6Te", "space_group": "P4/mmm", "property": "orbital make-up of the electronic states", "method": {"name": "r²SCAN, with Löwdin's projections of the states", "program": "our DFT code", "known_error": "In our tests on 61 crystals, our DFT code and VASP agreed within 0.05 eV on a centre and 1 point on a share nine times in ten, but another choice of orbitals often changes a share by 10 to 60% of itself, and typically moves a centre by 0.1 eV, or by 0.3 for an early metal's d and 0.7 for a metal's p."}, "notes": ["Our DFT code projects the states on free atoms' orbitals, made orthogonal by Löwdin's method, and our own script averages over energy, so counts and shares are approximate.", "A shell's centre is the mean energy of the middle 80% of its filled states, over all its element's atoms, and its marks are the means around their 10% and 90% points. Its count includes its share of the bonds, so a formally empty shell has one too.", "Energies are from the Fermi level, and states are counted down to −12 eV, or −17 for Nb 4d, Te 5s and Te 5p. A shell may have gaps between its marks, so its centre is a mean and needn't be a level. Weight in a distant band can pull a mark far out, and the centre too.", "Densities of states are of both spins, and are converged to about 5%, except beside narrow peaks and in dips. Those at the Fermi level are averaged over about 0.1 eV, so beside a steep edge they take in its tail.", "The rest of the states lies in shells that aren't named, such as most elements' outer s, or in no orbital, as between the atoms. Most metals' empty p shells aren't projected on, so their neighbours' counts and shares take in part of that weight.", "These states are calculated without spin–orbit coupling, which would split Te 5p."], "values": {"filled_shells": {"Nb 4d": {"electrons_per_atom": 3.9, "centre_eV": -3.42, "lower_mark_eV": -5.5, "upper_mark_eV": -0.7}, "Pd 4d": {"electrons_per_atom": 9.3, "centre_eV": -3.1, "lower_mark_eV": -5.1, "upper_mark_eV": -1.2}, "Te 5s": {"electrons_per_atom": 1.8, "centre_eV": -12.19, "lower_mark_eV": -13.1, "upper_mark_eV": -4.7}, "Te 5p": {"electrons_per_atom": 4.1, "centre_eV": -4.45, "lower_mark_eV": -6.6, "upper_mark_eV": -0.4}}, "states_at_the_fermi_level_per_eV_per_atom": 0.45, "mean_states_per_eV_per_atom_in_ranges_from_the_fermi_level": {"−1.5 to 0 eV": 0.8, "−0.3 to 0 eV": 0.54, "0 to 0.3 eV": 0.4, "0 to 1.5 eV": 0.66}, "shares_at_the_fermi_level_percent": {"Pd 4d": 47, "Te 5p": 21, "Nb 4d": 18, "Te 5s": 2, "the rest": 13}, "states_at_the_fermi_level_per_eV_per_atom_of_its_element": {"Nb 4d": 0.65, "Pd 4d": 0.28, "Te 5s": 0.058, "Te 5p": 0.75}}, "structure": {"cell": {"a": 3.974, "c": 8.196}, "sites": [["Nb", "1a", 0, 0, 0], ["Pd", "1c", 0.5, 0.5, 0], ["Pd", "1d", 0.5, 0.5, 0.5], ["Pd", "4i", 0, 0.5, 0.2291], ["Te", "1b", 0, 0, 0.5]], "relaxed_in": "r²SCAN", "starting_structure": "a calculated one from the Alexandria database"}, "ground_state": {"method": "r²SCAN", "program": "our DFT code", "energy_above_hull_meV_per_atom": 49, "magnetic_order": "none"}, "notes_on_the_results": {"notes": ["Within 1.5 eV of the Fermi level the density of states, per eV and atom and averaged over about 0.1 eV, is highest (1.10) at +1.05 eV. Within 1.5 eV of the Fermi level it is lowest (0.38) at +0.20 eV."]}, "run_times": {"this_property": ["Our DFT code, r²SCAN single point with density of states (8 atoms, 405 k-points, 2,312-point k-mesh for the density of states): 14 s on 16 vCPUs (AMD EPYC)."]}}